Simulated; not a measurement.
{"material": "amorphous SiO₂/largely crystalline HfO₂ with an oxide layer of 50% B and 50% Dy", "family": "dipole layers between amorphous silica and largely crystalline hafnia", "design": {"dopant": "B", "codopant": "Dy", "share": 50}, "added_cations_1e14_per_cm2": {"B": 3.63, "Dy": 3.63}, "method": "Learned potentials made this structure. NEP89 quenched the two films, and PET-MAD relaxed them, and then, with every mass set to 25 u, melted the middle of the stack at 5000 K, held it at 3200 K for 4.5 ps, cooled it to 1400 K in 9 ps and then to 100 K, and relaxed it. r²SCAN in our DFT code at 500 eV (PAW, Γ point, dipole correction) then relaxed it for up to 12 steps, towards 0.12 eV/Å. Atoms tagged 0 stayed where the potentials put them, and those tagged 2 moved as one body. The undoped stacks' and crystalline oxides' values were calculated beforehand in our DFT code, with the same PAW files. A threshold shift is the vacuum step of a blank, which is the same stack with a layer of HfO₂, less this stack's. The learned potential is poor for open 4f shells, so it melted Y in place of Dy, and only the DFT relaxation tells the two apart. There Dy is trivalent, with its 4f electrons held in the core, so their levels are left out of the gap.", "check_against_measurements": "This method missed its check: for six elements, differences between mean shifts were 0.32 V off, where 0.25 was allowed and predicting no change gives 0.44. That supports a large change's direction, and not its size. The other quantities are unchecked. No measured shift was compared for B. Measured with Dy alone, in other stacks: about −0.25 V from a 1 nm cap, of which an unknown share reached the interface (Van Elshocht et al., Journal of Vacuum Science and Technology B 27, 209, 2009).", "limits": "There is no silicon channel, gate metal or fixed charge, and the layer was put at the interface by hand. The potentials have no explicit long-range electrostatics. PET-MAD's energies favour large dipoles more than r²SCAN's do, so it probably exaggerates differences between layers. The slab's free faces can set its gap. The melt's height is fixed by an assumed volume for each oxide, which the added thickness mostly repeats.", "note": "This is one small glass. Its step scatters from glass to glass by 0.6 to 1.2 V, depending on the layer, so only the mean of many is a prediction. A state's shares are as our DFT code divides it among the atoms, and another division would give other shares.", "caution": "Some of these results are doubtful; see the notes after them.", "zero_of_the_shifts": "The blank only adds HfO₂ to HfO₂, which should shift nothing, yet its vacuum step lies 0.26 ± 0.05 V from that of the stack with no layer, for an unknown cause. So the zero of these shifts is unsure by about that much, and those from the blank were mostly more negative than the measured ones.", "threshold_shift_of_all_cells_V": {"mean": -0.361, "standard_error": 0.077, "cells": 128, "mean_from_the_stack_with_no_layer": -0.097}, "r2SCAN": {"vacuum_step_hafnia_less_silica_eV": -0.156, "slab_gap_eV": 3.738, "highest_filled_state_shares": {"O": 0.94, "Si": 0.0, "Hf": 0.05, "Dy": 0.0, "B": 0.0}, "lowest_empty_state_shares": {"O": 0.52, "Si": 0.04, "Hf": 0.37, "Dy": 0.04, "B": 0.03}, "threshold_shift_V": -0.87, "largest_force_left_eV_per_angstrom": 0.052, "dopants": {"B": {"effective_coordination_number": 2.95, "oxygen_bond_angstrom": 1.372, "share_of_its_oxygens_on_Si": 0.27, "share_of_its_oxygens_on_Hf": 0.55}, "Dy": {"effective_coordination_number": 5.06, "oxygen_bond_angstrom": 2.241, "share_of_its_oxygens_on_Si": 0.3, "share_of_its_oxygens_on_Hf": 0.75}}, "Si_O_Si_bridges": 43, "oxygens_on_one_Si": 10, "O_O_bonds": 0}, "structure_from_the_learned_potentials": {"cell_angstrom": [10.5, 10.5, 29.0], "elements": "O Si O Si O O O O O O Si O Si O O O O Si O Si O O O Si O O Si O O O O Si Si Si O O Si O Si O O O O O O O Si Si Si O Si O Si Si O Si O O O O Si O Si Si O O O O O O Si O O Hf O O O O O O O Hf O O Hf O O Hf Hf Hf Hf O O O O O Hf O O O O O Hf O Hf Hf Hf O Hf O Hf Hf O O O Hf O Hf Hf O O O O Hf O O O O O O Hf O O Hf O O Hf O O Hf Hf O O O Dy O O O O B Dy O O O B B O O B Dy O O Dy O", "tags": "10001100010110110101101110011001111100011100111000100111100001000000010011211212221112221112221121211221212112211211211221221222211222112112221111111111111111111111", "positions_angstrom": [[1.537, 3.797, 9.785], [8.499, 0.38, 6.582], [6.005, 5.307, 8.174], [9.253, 5.872, 7.117], [3.993, 1.541, 11.397], [6.822, 3.752, 10.208], [2.183, 1.842, 8.363], [8.112, 10.235, 8.025], [0.698, 2.908, 6.442], [6.587, 8.991, 9.667], [9.8, 2.844, 7.289], [9.637, 5.216, 10.522], [1.021, 2.271, 9.434], [5.594, 0.103, 7.556], [9.423, 4.404, 17.122], [5.604, 10.216, 12.1], [1.512, 9.627, 8.031], [6.371, 7.732, 10.684], [10.091, 1.973, 8.626], [8.965, 6.622, 9.972], [4.245, 4.122, 9.704], [7.318, 10.379, 5.57], [6.256, 0.997, 9.869], [2.884, 4.381, 10.518], [5.654, 4.771, 12.504], [7.854, 5.862, 6.285], [1.434, 7.113, 6.268], [9.369, 8.882, 13.454], [2.7, 8.392, 10.018], [1.994, 0.681, 6.002], [9.397, 4.352, 7.656], [10.011, 7.725, 12.457], [10.004, 10.147, 14.344], [0.626, 1.947, 12.461], [9.668, 6.15, 12.925], [4.905, 7.133, 10.393], [5.011, 2.874, 6.367], [5.503, 6.865, 6.067], [4.252, 7.87, 6.074], [7.404, 6.544, 10.314], [1.089, 7.912, 12.568], [0.791, 1.539, 10.881], [9.069, 6.907, 8.38], [4.816, 9.271, 5.359], [9.569, 7.833, 10.898], [2.646, 5.931, 10.91], [6.651, 3.749, 11.833], [2.5, 8.381, 8.423], [2.096, 2.129, 6.758], [8.59, 2.023, 6.56], [3.441, 7.338, 11.01], [5.71, 4.23, 5.786], [5.738, 3.947, 9.05], [9.584, 4.726, 12.072], [8.101, 4.201, 12.513], [5.575, 1.1, 11.342], [0.084, 3.507, 12.486], [1.685, 7.072, 7.887], [0.053, 6.23, 6.149], [9.991, 10.393, 6.276], [1.025, 9.971, 6.501], [6.395, 2.195, 12.217], [6.66, 10.376, 8.737], [6.28, 5.552, 6.573], [3.852, 8.416, 7.541], [5.303, 1.534, 5.485], [3.381, 3.003, 6.333], [5.571, 2.79, 7.912], [1.128, 8.597, 5.673], [9.134, 10.385, 15.706], [5.718, 0.02, 5.932], [2.946, 6.941, 5.582], [1.7, 2.639, 19.403], [5.289, 8.965, 13.544], [6.459, 9.236, 21.821], [1.292, 2.359, 15.963], [3.597, 9.486, 14.577], [6.456, 3.989, 21.823], [5.806, 7.572, 14.989], [8.209, 3.663, 23.634], [8.208, 8.915, 23.634], [4.706, 5.104, 22.116], [4.1, 4.662, 17.156], [0.933, 7.948, 19.405], [8.102, 1.432, 17.287], [9.957, 9.238, 21.818], [1.215, 1.221, 23.581], [8.207, 10.352, 22.108], [3.03, 1.0, 19.402], [2.987, 4.113, 18.81], [9.836, 6.138, 16.378], [9.96, 1.263, 21.627], [4.709, 1.221, 23.581], [2.955, 3.99, 21.823], [4.79, 0.017, 19.887], [2.335, 0.082, 17.637], [4.709, 10.351, 22.109], [6.905, 2.775, 18.018], [1.206, 3.661, 23.641], [7.287, 10.242, 17.884], [1.365, 10.498, 20.042], [6.458, 6.514, 21.632], [2.957, 7.767, 23.213], [6.538, 7.793, 12.337], [2.957, 2.514, 23.208], [4.81, 6.504, 16.602], [9.958, 2.517, 23.209], [6.08, 7.762, 17.672], [2.234, 8.119, 14.138], [1.203, 8.914, 23.635], [1.208, 5.102, 22.116], [9.58, 7.123, 19.682], [6.258, 10.248, 14.899], [2.96, 1.267, 21.621], [8.398, 6.767, 15.297], [2.905, 7.094, 19.619], [4.703, 3.661, 23.637], [10.369, 3.749, 18.84], [6.164, 8.959, 19.396], [9.961, 3.986, 21.822], [8.201, 1.224, 23.578], [4.136, 5.299, 19.864], [1.214, 6.474, 23.585], [1.206, 10.354, 22.108], [6.992, 1.944, 15.567], [2.962, 6.517, 21.629], [2.956, 9.242, 21.826], [9.957, 6.513, 21.631], [8.21, 6.473, 23.587], [9.027, 5.194, 19.625], [5.479, 3.206, 16.773], [6.456, 1.264, 21.622], [4.709, 8.911, 23.634], [6.459, 7.765, 23.213], [10.191, 0.95, 13.343], [9.742, 1.762, 18.346], [9.958, 7.769, 23.21], [1.318, 5.203, 19.815], [4.737, 1.589, 15.51], [6.456, 2.516, 23.206], [8.21, 5.103, 22.114], [4.708, 6.471, 23.591], [4.069, 2.421, 18.266], [2.02, 4.429, 15.126], [2.632, 0.757, 15.584], [4.592, 7.99, 19.953], [1.062, 6.628, 15.289], [2.179, 1.7, 13.034], [3.317, 6.458, 14.939], [1.517, 3.642, 16.163], [0.415, 9.918, 18.352], [3.218, 7.057, 17.664], [3.648, 7.913, 12.542], [2.954, 3.596, 11.943], [2.161, 5.764, 15.189], [3.115, 2.27, 12.13], [8.111, 8.445, 19.892], [1.009, 9.681, 14.844], [6.003, 1.05, 15.242], [6.844, 5.891, 13.928], [1.369, 4.323, 17.378], [6.076, 4.931, 15.772], [7.519, 8.658, 16.238], [9.496, 7.648, 17.593]]}, "structure_after_r2SCAN": {"cell_angstrom": [10.5, 10.5, 29.0], "elements": "O Si O Si O O O O O O Si O Si O O O O Si O Si O O O Si O O Si O O O O Si Si Si O O Si O Si O O O O O O O Si Si Si O Si O Si Si O Si O O O O Si O Si Si O O O O O O Si O O Hf O O O O O O O Hf O O Hf O O Hf Hf Hf Hf O O O O O Hf O O O O O Hf O Hf Hf Hf O Hf O Hf Hf O O O Hf O Hf Hf O O O O Hf O O O O O O Hf O O Hf O O Hf O O Hf Hf O O O Dy O O O O B Dy O O O B B O O B Dy O O Dy O", "tags": "10001100010110110101101110011001111100011100111000100111100001000000010011211212221112221112221121211221212112211211211221221222211222112112221111111111111111111111", "positions_angstrom": [[1.534, 3.825, 9.729], [8.499, 0.38, 6.582], [6.005, 5.307, 8.174], [9.253, 5.872, 7.117], [4.17, 1.726, 11.387], [6.842, 3.705, 10.174], [2.183, 1.842, 8.363], [8.112, 10.235, 8.025], [0.698, 2.908, 6.442], [6.585, 8.967, 9.61], [9.8, 2.844, 7.289], [9.705, 5.207, 10.457], [1.028, 2.288, 9.417], [5.594, 0.103, 7.556], [9.526, 4.241, 16.798], [5.561, 10.19, 11.971], [1.512, 9.627, 8.031], [6.393, 7.698, 10.61], [10.091, 1.973, 8.626], [9.004, 6.611, 9.964], [4.241, 4.153, 9.667], [7.318, 10.379, 5.57], [6.325, 1.012, 9.839], [2.876, 4.421, 10.465], [5.714, 4.626, 12.479], [7.854, 5.862, 6.285], [1.434, 7.113, 6.268], [9.476, 8.871, 13.427], [2.747, 8.43, 10.001], [1.994, 0.681, 6.002], [9.397, 4.352, 7.656], [10.127, 7.735, 12.404], [10.157, 10.143, 14.279], [0.731, 1.952, 12.426], [9.846, 6.143, 12.836], [4.933, 7.083, 10.318], [5.011, 2.874, 6.367], [5.503, 6.865, 6.067], [4.252, 7.87, 6.074], [7.44, 6.506, 10.284], [1.194, 7.987, 12.475], [0.864, 1.541, 10.849], [9.069, 6.907, 8.38], [4.816, 9.271, 5.359], [9.599, 7.835, 10.87], [2.639, 5.971, 10.843], [6.767, 3.672, 11.805], [2.5, 8.381, 8.423], [2.096, 2.129, 6.758], [8.59, 2.023, 6.56], [3.486, 7.346, 10.961], [5.71, 4.23, 5.786], [5.738, 3.947, 9.05], [9.698, 4.726, 12.01], [8.204, 4.226, 12.426], [5.683, 1.113, 11.322], [0.167, 3.499, 12.445], [1.685, 7.072, 7.887], [0.053, 6.23, 6.149], [9.991, 10.393, 6.276], [1.025, 9.971, 6.501], [6.635, 2.1, 12.192], [6.66, 10.376, 8.737], [6.28, 5.552, 6.573], [3.852, 8.416, 7.541], [5.303, 1.534, 5.485], [3.381, 3.003, 6.333], [5.571, 2.79, 7.912], [1.128, 8.597, 5.673], [9.318, 10.384, 15.648], [5.718, 0.02, 5.932], [2.946, 6.941, 5.582], [1.844, 2.7, 19.082], [5.398, 8.974, 13.473], [6.637, 9.303, 21.466], [1.384, 2.342, 15.739], [3.742, 9.439, 14.536], [6.635, 4.056, 21.467], [5.985, 7.586, 14.858], [8.388, 3.73, 23.278], [8.387, 8.981, 23.278], [4.885, 5.17, 21.76], [4.224, 4.669, 16.841], [1.095, 8.039, 19.058], [8.225, 1.457, 17.103], [10.136, 9.304, 21.462], [1.394, 1.288, 23.225], [8.386, 10.419, 21.752], [3.191, 1.052, 19.092], [3.121, 4.192, 18.499], [9.982, 6.012, 16.142], [10.139, 1.329, 21.271], [4.888, 1.288, 23.225], [3.133, 4.057, 21.468], [4.95, 0.086, 19.554], [2.534, 0.082, 17.352], [4.887, 10.418, 21.753], [7.002, 2.784, 17.809], [1.384, 3.728, 23.285], [7.362, 10.267, 17.636], [1.518, 10.569, 19.696], [6.636, 6.58, 21.276], [3.136, 7.834, 22.857], [6.592, 7.785, 12.242], [3.136, 2.581, 22.852], [4.992, 6.512, 16.423], [10.136, 2.583, 22.853], [6.312, 7.722, 17.474], [2.356, 8.106, 14.057], [1.382, 8.981, 23.279], [1.386, 5.168, 21.76], [9.768, 7.205, 19.351], [6.477, 10.263, 14.674], [3.139, 1.334, 21.265], [8.552, 6.662, 15.075], [3.043, 7.19, 19.305], [4.882, 3.728, 23.281], [10.518, 3.728, 18.556], [6.34, 9.018, 19.135], [10.139, 4.053, 21.466], [8.379, 1.291, 23.222], [4.322, 5.363, 19.506], [1.392, 6.54, 23.229], [1.385, 10.42, 21.752], [7.204, 1.963, 15.345], [3.141, 6.584, 21.273], [3.135, 9.308, 21.47], [10.136, 6.58, 21.275], [8.388, 6.54, 23.231], [9.241, 5.265, 19.24], [5.63, 3.216, 16.508], [6.634, 1.33, 21.266], [4.887, 8.978, 23.278], [6.637, 7.832, 22.857], [10.299, 0.941, 13.278], [9.885, 1.736, 18.136], [10.136, 7.836, 22.854], [1.506, 5.277, 19.479], [4.948, 1.616, 15.171], [6.634, 2.583, 22.85], [8.388, 5.17, 21.758], [4.886, 6.537, 23.235], [4.162, 2.438, 17.879], [2.204, 4.362, 14.84], [2.856, 0.819, 15.383], [4.719, 8.078, 19.617], [1.227, 6.542, 15.077], [2.3, 1.706, 12.965], [3.496, 6.412, 14.718], [1.638, 3.628, 15.883], [0.573, 9.992, 17.985], [3.351, 7.102, 17.346], [3.738, 7.92, 12.467], [2.929, 3.656, 11.894], [2.35, 5.7, 14.944], [3.214, 2.356, 12.098], [8.329, 8.541, 19.564], [1.162, 9.693, 14.751], [6.225, 1.072, 14.985], [6.935, 5.901, 13.763], [1.47, 4.379, 17.061], [6.265, 4.948, 15.586], [7.754, 8.59, 16.069], [9.657, 7.615, 17.258]]}, "notes_on_the_results": {"known_limit": "Where our DFT code holds a lanthanide's 4f shell in the core, it uses pslibrary's PAW files with an added f projector. That projector was set by agreement with VASP, so a repeat in VASP isn't wholly independent. "}, "run_times": ["melt and quench of 2 cells with the learned potential PET-MAD, 64 runs (164 atoms): 2,063 to 5,415 s each on 4 vCPUs (AMD EPYC, Intel Xeon).", "r²SCAN relaxation in our DFT code, 128 runs (164 atoms): 121 to 945 s each on 16 vCPUs (AMD EPYC, Intel Xeon).", "HSE06 single point in our DFT code, 4 runs (164 atoms): 488 to 1,310 s each on 16 vCPUs (AMD EPYC, Intel Xeon)."]}